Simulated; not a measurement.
{"formula": "C14H10Cl4", "space_group": "P2_1", "property": "spin–orbit splittings at the band edges", "method": {"name": "r²SCAN with spin–orbit coupling", "program": "dft", "known_error": "In our tests on 11 semiconductors with no atom heavier than tellurium, r²SCAN's split-off energies were typically 5% under the measured ones (in Carrier and Wei, arXiv:cond-mat/0403409), while its gaps are usually too narrow, and its spin splittings have had only one test against measurement (Sakano et al., arXiv:1205.3005)."}, "notes": ["The bands, and so the gap, were made self-consistent with spin–orbit coupling, with no atom moved.", "Coordinates of k are in the reciprocal axes of the conventional cell.", "The remaining notes are on the crystal's structure and ground state.", "In a crystal of molecules, the gap in r²SCAN+rVV10 was typically 35 to 45% narrower than by G₀W₀ in our tests."], "structure": {"cell": {"a": 6.086, "b": 11.929, "c": 9.336, "beta": 105.54}, "sites": [["C", "2a", 0.0103, 0, 0.0569], ["C", "2a", -0.0037, 0.6679, 0.2472], ["C", "2a", 0.0456, 0.0882, 0.2979], ["C", "2a", 0.0786, 0.9935, 0.9122], ["C", "2a", 0.08, 0.8737, 0.8554], ["C", "2a", 0.0781, 0.5685, 0.2023], ["C", "2a", 0.1166, 0.0748, 0.1692], ["C", "2a", 0.138, 0.5264, 0.6837], ["C", "2a", 0.1425, 0.743, 0.3401], ["C", "2a", 0.1732, 0.4385, 0.9207], ["C", "2a", 0.2478, 0.4516, 0.7939], ["C", "2a", 0.3095, 0.5435, 0.2568], ["C", "2a", 0.3729, 0.7176, 0.3882], ["C", "2a", 0.458, 0.6171, 0.35], ["H", "2a", 0.086, 0.333, 0.1734], ["H", "2a", 0.0788, 0.8217, 0.3703], ["H", "2a", 0.1307, 0.149, 0.3801], ["H", "2a", 0.1828, 0.1893, 0.7946], ["H", "2a", 0.196, 0.5379, 0.5845], ["H", "2a", 0.2528, 0.0247, 0.9318], ["H", "2a", 0.2606, 0.3786, 1.004], ["H", "2a", 0.3796, 0.4667, 0.2252], ["H", "2a", 0.3925, 0.4036, 0.7814], ["H", "2a", 0.3626, 0.097, 0.6101], ["Cl", "2a", 0.1746, 0.8727, 0.6898], ["Cl", "2a", 0.2631, 0.7866, 0.9924], ["Cl", "2a", 0.341, 0.1587, 0.1491], ["Cl", "2a", 0.4395, 0.3159, 0.5074]], "relaxed_in": "r²SCAN+rVV10", "starting_structure": "a measured one from the Crystallography Open Database"}, "values": {"r²SCAN_gap_without_the_coupling_eV": 3.96, "r²SCAN_gap_with_the_coupling_eV": 3.96, "valence_top_at": "zone-boundary point k = (0, 0, 0.5)", "conduction_bottom_at": "zone-boundary point k = (0.5, 0, −0.5)", "valence_spin_splitting_meV": 0, "valence_spin_splitting_coefficient_α_eV_Å": "under 0.05", "conduction_spin_splitting_meV": 0, "conduction_spin_splitting_coefficient_α_eV_Å": "under 0.05"}, "ground_state": {"method": "r²SCAN+rVV10", "program": "dft", "energy_above_hull_meV_per_atom": 177, "magnetic_order": "none"}, "notes_on_the_results": {"notes": ["Without the coupling, neither edge is a threefold level that lies clear of the other bands, so no split-off energy is given.", "Spins at the valence edge: the band's two branches lie within 1 meV of each other. Near the zone-boundary point k = (0, 0, 0.5) they have no splitting that is linear in k, or one with a coefficient under 0.05 eV Å. The fit gives about 0.005, which is too small to be resolved here.", "Spins at the conduction edge: the band's two branches lie within 1 meV of each other. Near the zone-boundary point k = (0.5, 0, −0.5) they have no splitting that is linear in k, or one with a coefficient under 0.05 eV Å."]}, "run_times": {"this_property": ["r²SCAN single point, 2 runs (56 atoms): 7 s (20 k-points) and 24 s (60 k-points) on 16 vCPUs (AMD EPYC).", "r²SCAN single point with band energies, 3 runs (56 atoms, 20 k-points): from 18 s (bands at 39 k-points) to 24 s (bands at 70 k-points) on 16 vCPUs (AMD EPYC), summing to 61 s.", "r²SCAN+SOC single point with band energies (56 atoms, 20 k-points, with a search for the band edges over many further k-points): 2.6 min on 16 vCPUs (AMD EPYC).", "Together these used 66 vCPU-minutes."]}}